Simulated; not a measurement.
{"guest": "Pt", "face": "TiN(100)", "about": "Pt in place of Ti, from the face inwards. That bears on whether it gathers at the face of a growing film of TiN, or is buried in it.", "method": "Plane-wave PAW DFT in VASP 6.6.1, with its usual datasets at 450 eV. rev-vdW-DF2 made the structures, from the proposals of the learned potential PET-MAD. RPBE, BEEF-vdW and r²SCAN+rVV10 are single points on those, with all lengths scaled to each one's own lattice. The face is an ideal one, in a small cell with no other defect, and energies are electronic unless they say otherwise. The slab is Ti48N48, 10.6 Å thick with its lowest 32 atoms held, in a cell of 0.72 nm² by 24.1 Å. Its k-mesh is 3×3 for structures and 4×4 shifted for energies, which are extrapolated from a Gaussian smearing of 0.2 eV, and have a dipole correction. The slab's runs have no spin, and each state was tested for a magnet from one start in rev-vdW-DF2. Against rev-vdW-DF2's, lengths are +1.1% in RPBE, +0.6% in BEEF-vdW, +0.0% in r²SCAN+rVV10. The guest is counted from solid Pt, and the atom that it replaces from solid Ti, which needn't be in equilibrium with this compound.", "search": "One Ti atom was replaced in each of 3 of its planes. At each site, PET-MAD relaxed 32 starts up to 1.5 Å off the site, and DFT the lowest one or two that stayed within 2.4 Å of it and left the other atoms on theirs. Any structure in which whole planes of the film had slid was set aside, even if lower, since these values are for the unfaulted film. The guest may be lower between the atoms, on top of the face, or where a neighbour has filled the site, none of which is sought here, and nor is any barrier.", "known_errors": ["Our check against measurements, mostly quoted ones, had only lone atoms in pure metals, with no halogen and only two on a lattice site. It added the interstitials' zero-point energies. For the deepest H's energy against the enthalpy of solution in the bulk, in 14 cases (H), rev-vdW-DF2 was off by a mean 0.11 eV (24% of their mean size), and by 21% in the changes between them, which met our mark. The first figure is 42% in RPBE, 52% in BEEF-vdW and 23% in r²SCAN+rVV10. For the face's state against the deepest, beside the enthalpy of segregation, in 15 cases (C, S, Si and H), rev-vdW-DF2 was off by a mean 0.29 eV (23% of their mean size), and by 56% in the changes between them, which missed our mark. The first figure is 25% in RPBE, 25% in BEEF-vdW and 30% in r²SCAN+rVV10. Those on a lattice site were off by 0.70 eV (50%) and 0.75 eV (79%), against measurements that we had marked beforehand as weak.", "In random samples, the differences between a case's states and tops moved by a mean 0.01 eV (1% of their mean size) and at most 0.10 eV, in 174 cases, with two more k-points each way in rev-vdW-DF2. Lone atoms' formation energies then moved by a mean 0.01 eV (1% of their mean size) and at most 0.14 eV, in 171 cases. The Bader charges' grid wasn't tested.", "Our DFT code, a second code with its own datasets, differed on the energies between states and tops by a mean 0.02 eV (1% of their mean size) and at most 0.14 eV, in 122 cases, and in r²SCAN+rVV10 by a mean 0.02 eV (1% of their mean size) and at most 0.15 eV, in 122 cases. It didn't repeat the formation energies.", "On lattice sites, a larger slab moved those differences in rev-vdW-DF2 by a mean 0.11 eV (13% of their mean size) and at most 0.53 eV, in 18 cases, and the formation energies by a mean 0.09 eV (5% of their mean size) and at most 0.59 eV, in 20 cases.", "Between the atoms, a larger slab moved those differences in rev-vdW-DF2 by a mean 0.08 eV (4% of their mean size) and at most 0.37 eV, in 9 cases, and the formation energies by a mean 0.05 eV (4% of their mean size) and at most 0.20 eV, in 9 cases.", "With three times the starts, on the same potential, 1 of 119 states and 1 of 15 tops were new or over 0.05 eV lower."], "sites": [{"site_under_the_outermost_atoms_Å": 0.2, "the_guest_lies": "in the site", "formation_energy_eV": {"rev-vdW-DF2": 5.46, "RPBE": 5.07, "BEEF-vdW": 5.16, "r²SCAN+rVV10": 5.46, "range": "0.39 eV, 7% of their mean size", "signs": "agree"}, "energy_over_that_at_4.2_Å_eV": {"rev-vdW-DF2": -2.09, "RPBE": -2.07, "BEEF-vdW": -2.11, "r²SCAN+rVV10": -2.21, "range": "0.14 eV, 7% of their mean size", "signs": "agree"}, "in_rev-vdW-DF2": {"move_off_the_site_Å": 0.46, "height_over_the_clean_face's_outermost_atoms_Å": 0.29, "nearest_neighbours_Å": {"N": [2.17, 2.17, 2.17, 2.17, 2.61]}, "bader_charge_e": 0.46, "largest_move_of_a_film_atom_Å": 0.17, "it_and_its_neighbours_Å": "Pt 0.00 0.00 0.29; N 0.00 -2.15 0.02; N 2.15 0.00 0.02; N -2.15 0.00 0.02; N 0.00 2.15 0.02; N 0.00 0.00 -2.31"}}, {"site_under_the_outermost_atoms_Å": 2.2, "the_guest_lies": "in the site", "formation_energy_eV": {"rev-vdW-DF2": 6.63, "RPBE": 6.11, "BEEF-vdW": 6.29, "r²SCAN+rVV10": 6.57, "range": "0.52 eV, 8% of their mean size", "signs": "agree"}, "energy_over_that_at_4.2_Å_eV": {"rev-vdW-DF2": -0.92, "RPBE": -1.04, "BEEF-vdW": -0.99, "r²SCAN+rVV10": -1.1, "range": "0.18 eV, 18% of their mean size", "signs": "agree"}, "in_rev-vdW-DF2": {"move_off_the_site_Å": 0.76, "height_over_the_clean_face's_outermost_atoms_Å": -1.44, "nearest_neighbours_Å": {"N": [2.02, 2.31, 2.31, 2.31, 2.31], "Ti": [2.54, 2.54, 2.54, 2.55]}, "bader_charge_e": 0.04, "largest_move_of_a_film_atom_Å": 0.58, "it_and_its_neighbours_Å": "Pt 0.00 0.00 -1.44; N 0.00 0.00 0.58; N 2.20 0.00 -2.15; N 0.00 -2.20 -2.15; N 0.00 2.20 -2.15; N -2.20 0.00 -2.15; Ti 2.15 0.00 -0.08; Ti 0.00 2.15 -0.08; Ti 0.00 -2.15 -0.08; Ti -2.15 0.00 -0.08"}}, {"site_under_the_outermost_atoms_Å": 4.2, "the_guest_lies": "in the site", "formation_energy_eV": {"rev-vdW-DF2": 7.55, "RPBE": 7.14, "BEEF-vdW": 7.27, "r²SCAN+rVV10": 7.67, "range": "0.53 eV, 7% of their mean size", "signs": "agree"}, "in_rev-vdW-DF2": {"move_off_the_site_Å": 0.18, "height_over_the_clean_face's_outermost_atoms_Å": -4.42, "nearest_neighbours_Å": {"N": [2.13, 2.18, 2.19, 2.19, 2.19], "Ti": [2.9, 2.9, 2.9, 2.9]}, "bader_charge_e": 0.41, "largest_move_of_a_film_atom_Å": 0.31, "it_and_its_neighbours_Å": "Pt 0.00 0.00 -4.42; N 0.00 -0.01 -6.55; N 0.00 2.18 -4.23; N 2.18 -0.01 -4.23; N -2.18 -0.01 -4.23; N 0.00 -2.18 -4.23; Ti 0.00 2.13 -6.39; Ti 2.13 -0.01 -6.39; Ti -2.14 -0.01 -6.39; Ti 0.00 -2.14 -6.39"}}], "doubts": ["Some of these results are doubtful; see the notes after them."], "notes_on_the_results": {"doubts": ["The state at 2.2 Å may be a magnet, as its test with spin gave no usable energy."]}, "run_times": ["rev-vdW-DF2 single points on a crystal at several volumes in VASP, 3 runs (1 to 2 atoms): 353 to 539 s each on 16 vCPUs (AMD EPYC, Intel Xeon).", "RPBE single points on a crystal at several volumes in VASP, 3 runs (1 to 2 atoms): 21 to 63 s each on 16 vCPUs (AMD EPYC).", "BEEF-vdW single points on a crystal at several volumes in VASP, 3 runs (1 to 2 atoms): 399 to 542 s each on 16 vCPUs (AMD EPYC).", "r²SCAN+rVV10 single points on a crystal at several volumes in VASP, 3 runs (1 to 2 atoms): 128 to 160 s each on 16 vCPUs (AMD EPYC).", "a search with the learned potential PET-MAD, 4 runs (96 atoms): 47 to 73 s each on 16 vCPUs (AMD EPYC, Intel Xeon).", "rev-vdW-DF2 relaxation of a slab in VASP, with the learned potential PET-MAD choosing the steps, 5 runs (96 atoms): 2,043 to 4,215 s each on 16 vCPUs (AMD EPYC, Intel Xeon).", "rev-vdW-DF2 single point on a slab in VASP, with Bader's charges by critic2, 4 runs (96 atoms): 1,155 to 1,909 s each on 16 vCPUs (AMD EPYC).", "RPBE, BEEF-vdW and r²SCAN+rVV10 single points on a slab in VASP, 4 runs (96 atoms): 4,961 to 8,217 s each on 16 vCPUs (AMD EPYC, Intel Xeon).", "rev-vdW-DF2 test for spin in VASP, 4 runs (96 atoms): 3,708 to 20,338 s each on 16 vCPUs (AMD EPYC, Intel Xeon)."]}